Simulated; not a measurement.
{"formula": "FeNiAl2", "space_group": "P4/mmm", "property": "surface energy and work function", "of": {"face": "(1 1 0)", "termination": "half a plane of FeNi, with 2 Al at 1.43 Å beneath it as cut"}, "method": {"name": "r²SCAN on a slab", "program": "dft", "known_error": "In our r²SCAN tests on four faces of Fe and Ni, work functions were 0.25 to 1.0 eV too low, and Fe's mean surface energy matched measurement; other magnets' are untested."}, "notes": ["The slab was started in the crystal's magnetic order, and no other was tried at the face.", "The surface stress is rough: in our test on one face of a metal, it went from 0.8 to 1.9 N/m with the mesh and the thickness.", "The moments are sizes, for each element's outermost atoms, however deep those lie. Each is within a sphere whose radius is about 0.4 of its atom's shortest bond, so a change in that bond at the face changes the value by that alone.", "The cut leaves half of one plane on each side, and a face that ends in a whole plane can have very different values.", "The cut breaks 24.1 Fe–Al (2.49 Å), 24.1 Ni–Al (2.49 Å), 12.1 Al–Al (2.87 Å), 12.1 Fe–Ni (2.87 Å), 6.0 Fe–Fe (2.89 Å) and 6.0 Ni–Ni (2.89 Å) bonds per nm², for the two new faces together.", "The slab is bare and stoichiometric. A learned potential (PET-OMat) chose its cut and starting positions, from which r²SCAN relaxed it. A reconstruction may have been missed, and no other thickness was tried.", "The remaining notes are on the crystal's structure and ground state.", "r²SCAN puts the magnetic metals Cr, Fe and Co too low in energy beside many of their compounds, so one that has been made can seem unstable, most of all where that element is among its competing phases.", "r²SCAN can give a metal moments that are too large, or that the real one lacks, and can choose the wrong order."], "values": {"surface_energy_J_per_m2": 2.59, "work_function_eV": 4.03, "tensile_surface_stress_averaged_over_directions_N_per_m": 1.6, "outer_atoms_move_out_from_slab_middle_A": {"Fe": 0.06, "Ni": -0.16}, "moment_within_spheres_of_topmost_atoms_μB": {"Fe": 3.05}, "their_moment_within_spheres_in_the_crystal_μB": {"Fe": 1.75}}, "structure": {"cell": {"a": 4.057, "c": 2.89}, "sites": [["Fe", "1a", 0, 0, 0], ["Ni", "1c", 0.5, 0.5, 0], ["Al", "2e", 0, 0.5, 0.5]], "relaxed_in": "r²SCAN", "starting_structure": "a calculated one from the Open Quantum Materials Database", "slab": {"atoms": 32, "thickness_A": 11.5, "surface_cell": {"a": 5.74, "b": 5.78, "gamma": 90.0}}}, "ground_state": {"method": "r²SCAN", "program": "dft", "energy_above_hull_meV_per_atom": 14, "magnetic_order": "antiferromagnetic"}, "notes_on_the_results": {"notes": ["Another cut of this face gives 2.53 J/m², as the mean of its two sides."]}, "run_times": {"this_property": ["The learned potential PET-OMat, first guess at the structure, which DFT may not use (8 atoms): 7 s on 4 vCPUs (Intel Xeon).", "The learned potential PET-OMat, screening and relaxations of candidate slabs, 4 runs (at most 96 atoms): from 16 s (1 face) to 98 s (13 faces) on 16 vCPUs (AMD EPYC), summing to 3.0 min.", "r²SCAN relaxation in a fixed cell, 5 runs (spin-polarised, cell with vacuum): from 46 s (32 atoms, 49 k-points, 5 steps) to 2.6 min (24 atoms, 64 k-points, 9 steps) on 16 vCPUs, summing to 6.9 min.", "r²SCAN single point, 8 runs (spin-polarised): from 19 s (8 atoms, 2,300 k-points) to 2.9 min (32 atoms, 100 k-points, cell with vacuum) on 16 vCPUs, summing to 12 min.", "Together these used 5.7 vCPU-hours.", "These runs were for 5 cuts of its faces together."]}}